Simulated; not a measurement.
{"formula": "MgCdTe2", "space_group": "Pmc2_1", "property": "point defect", "of": {"defect": "Cd on Mg's site"}, "method": {"name": "HSE06 supercell at one k-point, with the atoms held where r²SCAN+rVV10 left them after a search in PBEsol, and corrected for its size", "program": "VASP 6.6.1, with our DFT code for the band gap and the permittivities, and pydefect 0.10.1 for the correction", "known_error": "This sort of defect wasn't checked systematically, but donors' levels deeper than 0.1 eV were 0.3 eV from measured ones on average, and anion vacancies' 0.5 eV."}, "notes": ["Charges from +2 to −2 were calculated, in a supercell of 48 atoms whose images lie 10.9 Å apart. There, at one mean-value k-point, away from Γ, VASP relaxed 17 defect structures with PBEsol, and then, with r²SCAN+rVV10, the best at each charge that the defect held. A relaxation stops, often at its first step in the second functional, once it is predicted to gain under 4 meV more in the first or 8 meV in the second, and that gain is counted. One that runs out of steps may have up to 50 meV left. The size correction (after Kumagai and Oba) uses a static permittivity of 8.3 to 8.8 by axis.", "An electron that might trap itself beside it wasn't sought. Only the nearest neighbours are listed, so longer bonds may be left out.", "The remaining notes are on the crystal's structure and ground state.", "The gap in r²SCAN+rVV10 is typically 20 to 30% too narrow, by our tests.", "With spin–orbit coupling a gap in r²SCAN+rVV10 is usually too narrow, so it needn't be nearer the real one than the gap without."], "caution": "Some of these results are doubtful; see the notes after them.", "values": {"host_band_gap_eV": 2.42, "stable_charges": [0], "transition_levels": []}, "structure": {"cell": {"a": 4.588, "b": 7.908, "c": 7.498}, "sites": [["Mg", "2a", 0, 0.1665, 0], ["Cd", "2b", 0.5, 0.3332, 0.4986], ["Te", "2a", 0, 0.1639, 0.6283], ["Te", "2b", 0.5, 0.3293, 0.1211]], "relaxed_in": "r²SCAN+rVV10", "starting_structure": "a calculated one from the Alexandria database"}, "ground_state": {"method": "r²SCAN+rVV10", "program": "our DFT code", "energy_above_hull_meV_per_atom": 4, "magnetic_order": "none"}, "notes_on_the_results": {"notes": ["VASP then ran HSE06 on one of the defect's structures and on the perfect cell, with the atoms held. Those are the states that were stable in r²SCAN or might become so, and the hybrid hasn't tested any other charge. The valence-band top is the perfect cell's highest level, moved by r²SCAN's step from its k-point to the true top, and the gap of 2.4 eV is HSE06's by our DFT code. These values leave out spin–orbit coupling, which narrows the ground state's gap by 0.25 eV.", "The defect is neutral at every Fermi level, with no level found in the gap. No positive state was found to be stable in the gap. No negative state was found to be stable in the gap.", "Counting from the valence-band top, the study from r²SCAN+rVV10's energies, in the same gap, has no level in the gap.", "At a charge of 0, it has 4 Te at 2.83 Å, where Mg had 4 Te at 2.78 Å.", "HSE06 often makes so wide a gap too narrow, by a few tenths of an eV or, in the widest, by over 2 eV, so levels may lie further from one edge or both than is given, and one just inside the true gap may be missed.", "Another form of this crystal is 1 meV per atom lower, so this one may be unstable to a distortion that this supercell can't hold."]}, "run_times": {"this_property": ["Our DFT code, r²SCAN single point, 2 runs (8 atoms): 8 s (45 k-points) and 16 s (144 k-points) on 4 vCPUs (AMD EPYC).", "Our DFT code, r²SCAN single point with band energies, 3 runs (8 atoms): from 9 s (45 k-points, bands at 4 k-points) to 16 s (45 k-points, bands at 48 k-points) on 4 vCPUs (AMD EPYC), summing to 37 s.", "Our DFT code, HSE06 single point with band energies (8 atoms, 45 k-points, bands at 2 k-points): 67 s on 16 vCPUs (AMD EPYC).", "Our DFT code, r²SCAN DFPT Γ-point phonons, permittivity and Born charges with their ground state (8 atoms, 54 k-points, 128-point k-mesh for the density and further k-points of its own for the field's response): 78 s on 16 vCPUs (AMD EPYC).", "pydefect, finite-size charge corrections, 17 runs: 2 s each on 4 vCPUs, summing to 34 s.", "Its runs, timed or not, include those on the perfect crystal, and the semilocal search for the defect's structures."]}}